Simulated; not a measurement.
{"material": "amorphous SiO₂/largely crystalline HfO₂ with an oxide layer of 50% Ti and 50% U", "family": "dipole layers between amorphous silica and largely crystalline hafnia", "design": {"dopant": "U", "codopant": "Ti", "share": 50}, "added_cations_1e14_per_cm2": {"Ti": 3.63, "U": 3.63}, "method": "Learned potentials made this structure. NEP89 quenched the two films, and PET-MAD relaxed them, and then, with every mass set to 25 u, melted the middle of the stack at 5000 K, held it at 3200 K for 4.5 ps, cooled it to 1400 K in 9 ps and then to 100 K, and relaxed it. r²SCAN at 500 eV (PAW, Γ point, dipole correction) then relaxed it for up to 12 steps, towards 0.12 eV/Å. Atoms tagged 0 stayed where the potentials put them, and those tagged 2 moved as one body. The undoped stacks' and crystalline oxides' values were calculated beforehand in the DFT code, with the same PAW files. A threshold shift is the vacuum step of a blank, which is the same stack with a layer of HfO₂, less this stack's.", "check_against_measurements": "This method missed its check: for six elements, differences between mean shifts were 0.32 V off, where 0.25 was allowed and predicting no change gives 0.44. That supports a large change's direction, and not its size. The other quantities are unchecked. Measured with Ti alone, in other stacks: about +0.25 V for 1 nm of its oxide (Maeng et al., Applied Physics Letters 96, 082905, 2010). No measured shift was compared for U.", "limits": "There is no silicon channel, gate metal or fixed charge, and the layer was put at the interface by hand. The potentials have no explicit long-range electrostatics. PET-MAD's energies favour large dipoles more than r²SCAN's do, so it probably exaggerates differences between layers. The slab's free faces can set its gap. The melt's height is fixed by an assumed volume for each oxide, which the added thickness mostly repeats.", "note": "This is one small glass. Its step scatters from glass to glass by 0.6 to 1.2 V, depending on the layer, so only the mean of many is a prediction. A state's shares are as the DFT code divides it among the atoms, and another division would give other shares.", "zero_of_the_shifts": "The blank only adds HfO₂ to HfO₂, which should shift nothing, yet its vacuum step lies 0.26 ± 0.05 V from that of the stack with no layer, for an unknown cause. So the zero of these shifts is unsure by about that much, and those from the blank were mostly more negative than the measured ones. This layer's mean shift is negative from the blank and positive from the stack with no layer, so the calculation doesn't show which way it moves a threshold.", "threshold_shift_of_all_cells_V": {"mean": -0.193, "standard_error": 0.068, "cells": 116, "mean_from_the_stack_with_no_layer": 0.072}, "r2SCAN": {"vacuum_step_hafnia_less_silica_eV": -1.18, "slab_gap_eV": 1.468, "highest_filled_state_shares": {"Si": 0.0, "O": 0.94, "Hf": 0.03, "U": 0.02, "Ti": 0.0}, "lowest_empty_state_shares": {"Si": 0.0, "O": 0.11, "Hf": 0.0, "U": 0.88, "Ti": 0.0}, "threshold_shift_V": -0.599, "largest_force_left_eV_per_angstrom": 0.108, "dopants": {"Ti": {"effective_coordination_number": 4.65, "oxygen_bond_angstrom": 1.888, "share_of_its_oxygens_on_Si": 0.26, "share_of_its_oxygens_on_Hf": 0.68}, "U": {"effective_coordination_number": 4.24, "oxygen_bond_angstrom": 2.006, "share_of_its_oxygens_on_Si": 0.17, "share_of_its_oxygens_on_Hf": 0.61}}, "Si_O_Si_bridges": 43, "oxygens_on_one_Si": 10, "O_O_bonds": 0}, "structure_from_the_learned_potentials": {"cell_angstrom": [10.5, 10.5, 30.0], "elements": "Si O O Si O O O O O O O O O O Si O O O O Si O Si O Si O O O Si O O Si O Si Si O O O O O Si O O Si Si Si Si Si O O O O O O Si Si O O O Si Si Si Si O O O O O O Si Si O O O O O Hf O O Hf Hf O O O Hf Hf O Hf O Hf O O Hf O O O O O O O O O O Hf Hf O Hf O Hf Hf Hf O O Hf O O O O O O O O Hf O O O O O O Hf O O Hf O Hf Hf O Hf O Hf Hf Hf O O O O O O O U O O U Ti O Ti U O O O O Ti O O O O U O O O O Ti O", "tags": "0110000011001011011111110101001001100110111010111110011011000011000001101222211212122212221112222212212111211111211122111211212112221111222121221111111111111111111111111111", "positions_angstrom": [[5.218, 5.362, 8.105], [1.607, 6.005, 11.461], [7.94, 4.453, 9.699], [4.324, 3.213, 6.216], [1.137, 1.319, 6.031], [6.629, 0.207, 6.234], [0.399, 10.289, 8.186], [4.559, 6.758, 7.546], [1.586, 5.682, 8.886], [3.096, 10.433, 13.095], [2.836, 3.386, 5.574], [2.194, 7.564, 6.762], [0.871, 8.198, 10.037], [7.838, 1.337, 8.351], [1.583, 4.011, 9.102], [9.804, 6.201, 10.097], [4.456, 1.588, 6.344], [8.953, 9.68, 9.559], [8.67, 7.369, 19.17], [10.018, 3.462, 14.376], [5.391, 5.324, 9.67], [4.547, 9.669, 9.565], [3.566, 10.468, 10.528], [6.09, 2.108, 11.769], [0.028, 6.51, 5.613], [6.049, 7.82, 13.108], [10.154, 7.907, 7.767], [0.887, 6.561, 10.126], [5.563, 3.87, 5.34], [4.366, 4.037, 7.638], [10.472, 1.301, 11.997], [4.326, 9.26, 6.393], [7.028, 4.199, 6.041], [9.405, 4.889, 9.231], [8.03, 9.67, 14.288], [3.38, 8.829, 8.758], [7.637, 2.713, 6.25], [5.653, 8.75, 10.454], [0.044, 3.002, 17.485], [1.472, 2.885, 6.31], [2.681, 3.876, 10.294], [10.072, 10.359, 12.639], [6.659, 7.994, 11.576], [0.607, 7.782, 6.443], [2.708, 4.8, 11.654], [0.201, 0.11, 6.564], [9.021, 9.2, 13.098], [7.004, 6.43, 11.227], [3.52, 9.913, 16.997], [6.541, 1.921, 13.322], [9.678, 9.819, 18.034], [1.792, 2.91, 7.902], [9.182, 0.542, 6.253], [6.687, 4.981, 10.579], [8.326, 0.727, 9.825], [9.522, 5.233, 7.663], [6.962, 1.104, 10.769], [1.576, 1.365, 11.595], [10.381, 8.952, 8.999], [7.81, 1.194, 6.749], [5.103, 0.162, 6.786], [3.623, 8.076, 7.332], [0.033, 3.76, 9.572], [9.532, 1.458, 10.66], [5.194, 0.178, 8.394], [0.514, 9.245, 5.729], [6.644, 5.122, 7.336], [0.252, 3.848, 5.837], [9.777, 5.136, 6.076], [3.139, 0.873, 11.774], [1.657, 8.805, 14.984], [8.309, 4.967, 5.354], [2.815, 5.705, 14.556], [5.427, 8.464, 22.836], [5.428, 5.745, 22.651], [1.93, 6.999, 24.233], [1.929, 5.746, 22.651], [0.54, 6.798, 19.922], [2.01, 5.626, 20.552], [5.425, 1.744, 24.225], [5.393, 6.2, 15.856], [3.675, 0.451, 24.589], [3.656, 9.784, 20.963], [7.176, 9.582, 23.122], [0.177, 4.337, 23.139], [1.924, 3.219, 22.843], [8.498, 1.009, 20.523], [7.173, 2.891, 24.659], [8.924, 1.744, 24.227], [8.926, 3.222, 22.846], [2.432, 3.756, 12.849], [5.306, 5.641, 20.377], [8.264, 7.014, 15.746], [7.176, 8.146, 24.655], [1.92, 0.495, 22.638], [8.931, 5.75, 22.657], [8.923, 0.497, 22.638], [1.929, 8.466, 22.835], [2.069, 4.439, 18.96], [0.174, 2.89, 24.66], [5.425, 0.493, 22.637], [3.707, 4.392, 21.02], [3.676, 4.334, 23.131], [2.067, 0.464, 20.541], [3.628, 6.926, 20.362], [6.343, 8.962, 15.009], [3.678, 8.147, 24.654], [7.405, 6.97, 17.616], [8.377, 3.296, 17.391], [5.202, 4.394, 16.772], [2.305, 1.692, 18.795], [5.009, 2.004, 18.94], [5.427, 6.998, 24.234], [1.007, 3.554, 15.14], [3.539, 1.884, 14.879], [1.045, 0.714, 16.167], [7.173, 0.449, 24.594], [3.68, 5.702, 24.606], [6.98, 2.102, 20.856], [0.213, 4.549, 21.082], [7.222, 5.05, 20.853], [3.678, 9.582, 23.118], [6.26, 2.689, 16.337], [1.681, 9.59, 18.987], [7.178, 5.703, 24.612], [3.582, 1.844, 20.962], [8.928, 8.468, 22.844], [0.098, 9.612, 21.059], [9.134, 5.595, 20.32], [5.427, 3.218, 22.84], [0.185, 5.703, 24.615], [1.923, 1.744, 24.226], [0.371, 6.134, 16.328], [5.418, 0.801, 20.54], [1.242, 4.547, 17.123], [4.319, 8.28, 14.771], [0.178, 9.584, 23.12], [0.172, 0.449, 24.595], [8.93, 7.001, 24.24], [10.419, 8.599, 19.419], [7.176, 4.336, 23.137], [5.298, 9.789, 19.065], [3.674, 2.892, 24.655], [0.182, 8.147, 24.653], [5.376, 0.18, 15.073], [8.021, 8.822, 11.829], [0.094, 1.312, 19.941], [4.446, 1.896, 11.815], [4.1, 8.45, 18.617], [7.226, 10.029, 20.888], [9.837, 7.885, 13.582], [4.523, 6.325, 14.017], [2.861, 3.598, 14.625], [4.77, 4.506, 18.764], [5.49, 2.03, 14.798], [0.405, 0.983, 17.922], [7.075, 4.95, 17.381], [9.212, 4.688, 18.632], [6.326, 3.704, 11.491], [8.926, 3.016, 15.477], [9.79, 6.592, 14.894], [9.675, 5.006, 13.972], [3.123, 4.055, 16.565], [10.142, 2.476, 13.083], [3.088, 7.241, 17.767], [2.975, 10.063, 15.137], [6.388, 8.543, 16.915], [5.852, 6.991, 18.988], [8.458, 1.673, 18.517], [4.827, 4.008, 14.551], [3.608, 2.969, 19.441], [4.052, 5.644, 12.077]]}, "structure_after_r2SCAN": {"cell_angstrom": [10.5, 10.5, 30.0], "elements": "Si O O Si O O O O O O O O O O Si O O O O Si O Si O Si O O O Si O O Si O Si Si O O O O O Si O O Si Si Si Si Si O O O O O O Si Si O O O Si Si Si Si O O O O O O Si Si O O O O O Hf O O Hf Hf O O O Hf Hf O Hf O Hf O O Hf O O O O O O O O O O Hf Hf O Hf O Hf Hf Hf O O Hf O O O O O O O O Hf O O O O O O Hf O O Hf O Hf Hf O Hf O Hf Hf Hf O O O O O O O U O O U Ti O Ti U O O O O Ti O O O O U O O O O Ti O", "tags": "0110000011001011011111110101001001100110111010111110011011000011000001101222211212122212221112222212212111211111211122111211212112221111222121221111111111111111111111111111", "positions_angstrom": [[5.218, 5.362, 8.105], [1.62, 6.021, 11.435], [7.948, 4.443, 9.694], [4.324, 3.213, 6.216], [1.137, 1.319, 6.031], [6.629, 0.207, 6.234], [0.399, 10.289, 8.186], [4.559, 6.758, 7.546], [1.58, 5.688, 8.863], [3.032, 10.425, 13.046], [2.836, 3.386, 5.574], [2.194, 7.564, 6.762], [0.876, 8.206, 10.033], [7.838, 1.337, 8.351], [1.585, 4.02, 9.088], [9.809, 6.204, 10.094], [4.456, 1.588, 6.344], [8.939, 9.659, 9.548], [8.354, 7.17, 18.99], [9.861, 3.478, 14.237], [5.397, 5.323, 9.668], [4.551, 9.661, 9.549], [3.582, 10.462, 10.514], [6.06, 2.089, 11.745], [0.028, 6.51, 5.613], [5.992, 7.807, 13.061], [10.154, 7.907, 7.767], [0.89, 6.569, 10.105], [5.563, 3.87, 5.34], [4.366, 4.037, 7.638], [10.444, 1.29, 11.927], [4.326, 9.26, 6.393], [7.028, 4.199, 6.041], [9.411, 4.888, 9.23], [7.981, 9.768, 14.234], [3.38, 8.829, 8.758], [7.637, 2.713, 6.25], [5.645, 8.722, 10.421], [-0.14, 2.926, 17.308], [1.472, 2.885, 6.31], [2.703, 3.89, 10.259], [10.049, 10.35, 12.587], [6.635, 7.968, 11.543], [0.607, 7.782, 6.443], [2.7, 4.806, 11.62], [0.201, 0.11, 6.564], [8.968, 9.23, 13.066], [7.01, 6.409, 11.224], [3.308, 9.594, 16.906], [6.478, 1.907, 13.308], [9.532, 9.598, 17.761], [1.792, 2.91, 7.902], [9.182, 0.542, 6.253], [6.692, 4.961, 10.568], [8.298, 0.703, 9.806], [9.522, 5.233, 7.663], [6.933, 1.072, 10.763], [1.544, 1.356, 11.527], [10.381, 8.952, 8.999], [7.81, 1.194, 6.749], [5.103, 0.162, 6.786], [3.623, 8.076, 7.332], [0.044, 3.767, 9.579], [9.506, 1.453, 10.603], [5.194, 0.178, 8.394], [0.514, 9.245, 5.729], [6.644, 5.122, 7.336], [0.252, 3.848, 5.837], [9.777, 5.136, 6.076], [3.102, 0.868, 11.732], [1.576, 8.765, 14.802], [8.309, 4.967, 5.354], [2.73, 5.784, 14.424], [5.079, 8.23, 22.676], [5.08, 5.511, 22.492], [1.582, 6.765, 24.074], [1.581, 5.512, 22.492], [0.217, 6.562, 19.747], [1.653, 5.365, 20.408], [5.077, 1.51, 24.065], [5.096, 6.236, 15.976], [3.327, 0.217, 24.43], [3.289, 9.547, 20.811], [6.828, 9.348, 22.962], [-0.171, 4.102, 22.98], [1.576, 2.985, 22.683], [8.201, 0.72, 20.381], [6.826, 2.657, 24.5], [8.576, 1.51, 24.068], [8.579, 2.988, 22.687], [2.362, 3.751, 12.787], [4.988, 5.424, 20.24], [7.785, 7.016, 15.442], [6.828, 7.912, 24.496], [1.572, 0.261, 22.479], [8.583, 5.516, 22.498], [8.576, 0.263, 22.479], [1.581, 8.232, 22.676], [1.799, 4.212, 18.804], [-0.173, 2.656, 24.501], [5.077, 0.259, 22.478], [3.382, 4.177, 20.861], [3.329, 4.1, 22.972], [1.711, 0.299, 20.398], [3.301, 6.717, 20.303], [6.336, 8.971, 14.947], [3.33, 7.913, 24.495], [7.024, 6.944, 17.474], [8.111, 3.171, 17.2], [5.016, 4.328, 16.724], [1.957, 1.496, 18.673], [4.639, 1.669, 18.754], [5.08, 6.764, 24.075], [0.837, 3.644, 15.017], [3.406, 1.892, 14.847], [0.907, 0.611, 16.062], [6.826, 0.215, 24.435], [3.332, 5.468, 24.447], [6.674, 1.821, 20.6], [-0.116, 4.342, 20.93], [6.875, 4.859, 20.715], [3.33, 9.348, 22.958], [6.083, 2.595, 16.306], [1.435, 9.358, 18.915], [6.83, 5.468, 24.452], [3.277, 1.614, 20.827], [8.58, 8.234, 22.684], [-0.322, 9.352, 20.866], [8.794, 5.416, 20.2], [5.079, 2.984, 22.681], [-0.163, 5.469, 24.455], [1.576, 1.51, 24.067], [-0.113, 6.06, 16.277], [5.1, 0.505, 20.36], [1.012, 4.556, 16.987], [4.219, 8.241, 14.661], [-0.169, 9.35, 22.96], [-0.176, 0.215, 24.436], [8.582, 6.767, 24.08], [10.147, 8.365, 19.206], [6.829, 4.102, 22.977], [4.915, 9.438, 18.976], [3.327, 2.658, 24.496], [-0.166, 7.913, 24.494], [5.234, 0.144, 15.012], [7.976, 8.827, 11.806], [-0.235, 1.101, 19.834], [4.408, 1.893, 11.81], [3.545, 8.205, 18.658], [6.906, 9.762, 20.715], [9.724, 7.894, 13.59], [4.489, 6.334, 14.001], [2.735, 3.606, 14.563], [4.566, 4.208, 18.671], [5.352, 1.968, 14.734], [0.022, 0.904, 17.733], [6.914, 4.887, 17.126], [8.847, 4.367, 18.627], [6.313, 3.678, 11.465], [8.768, 2.972, 15.315], [9.409, 6.54, 14.785], [9.416, 4.984, 13.797], [2.91, 4.131, 16.435], [10.09, 2.476, 12.983], [2.46, 6.982, 17.816], [2.835, 10.037, 15.075], [6.392, 8.689, 16.849], [5.441, 6.765, 18.763], [8.304, 1.456, 18.246], [4.714, 4.03, 14.536], [3.308, 2.709, 19.3], [4.066, 5.606, 12.07]]}, "run_times": ["melt and quench of 2 cells with the learned potential PET-MAD, 64 runs (172 atoms): 2,239 to 7,518 s each on 4 vCPUs (AMD EPYC, Intel Xeon).", "r²SCAN relaxation, 127 runs (172 atoms): 419 to 7,161 s each on 16 vCPUs (AMD EPYC, Intel Xeon).", "HSE06 single point, 3 runs (172 atoms): 728 to 854 s each on 16 vCPUs (AMD EPYC)."]}